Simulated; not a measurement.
{"formula": "V3Co4Zn", "space_group": "P4/mmm", "property": "orbital make-up of the electronic states", "method": {"name": "r²SCAN, with Löwdin's projections of the states", "program": "our DFT code", "known_error": "In our tests on 61 crystals, our DFT code and VASP agreed within 0.05 eV on a centre and 1 point on a share nine times in ten, but another choice of orbitals often changes a share by 10 to 60% of itself, and typically moves a centre by 0.1 eV, or by 0.3 for an early metal's d and 0.7 for a metal's p."}, "notes": ["Our DFT code projects the states on free atoms' orbitals, made orthogonal by Löwdin's method, and our own script averages over energy, so counts and shares are approximate.", "A shell's centre is the mean energy of the middle 80% of its filled states, over all its element's atoms, and its marks are the means around their 10% and 90% points. Its count includes its share of the bonds, so a formally empty shell has one too.", "In our tests against measurement (in arXiv:1505.05245 and arXiv:2007.11150), r²SCAN put the d states of Zn and Cd 1.6 to 3.2 eV too high.", "Energies are from the Fermi level, and states are counted down to −12 eV, or −17 for V 3d and Zn 3d. A shell may have gaps between its marks, so its centre is a mean and needn't be a level. Weight in a distant band can pull a mark far out, and the centre too.", "Densities of states are of both spins, and are converged to about 5%, except beside narrow peaks and in dips. Those at the Fermi level are averaged over about 0.1 eV, so beside a steep edge they take in its tail.", "The rest of the states lies in shells that aren't named, such as most elements' outer s, or in no orbital, as between the atoms. Most metals' empty p shells aren't projected on, so their neighbours' counts and shares take in part of that weight.", "The remaining notes are on the crystal's structure and ground state.", "r²SCAN puts the magnetic metals Cr, Fe and Co too low in energy beside many of their compounds, so one that has been made can seem unstable, most of all where that element is among its competing phases.", "r²SCAN can give a metal moments that are too large, or that the real one lacks, and can choose the wrong order."], "values": {"filled_shells": {"V 3d": {"electrons_per_atom": 4.0, "centre_eV": -2.16, "lower_mark_eV": -4.3, "upper_mark_eV": -0.3}, "Co 3d": {"electrons_per_atom": 7.8, "centre_eV": -2.41, "lower_mark_eV": -4.1, "upper_mark_eV": -0.9}, "Zn 3d": {"electrons_per_atom": 9.9, "centre_eV": -7.18, "lower_mark_eV": -7.3, "upper_mark_eV": -6.6}}, "states_at_the_fermi_level_per_eV_per_atom": 0.67, "mean_states_per_eV_per_atom_in_ranges_from_the_fermi_level": {"−1.5 to 0 eV": 1.01, "−0.3 to 0 eV": 0.82, "0 to 0.3 eV": 0.53, "0 to 1.5 eV": 1.11}, "shares_at_the_fermi_level_percent": {"V 3d": 66, "Co 3d": 24, "the rest": 10}, "states_at_the_fermi_level_per_eV_per_atom_of_its_element": {"V 3d": 1.18, "Co 3d": 0.31, "Zn 3d": 0.01}}, "structure": {"cell": {"a": 4.068, "c": 5.72}, "sites": [["V", "1a", 0, 0, 0], ["V", "1b", 0, 0, 0.5], ["V", "1c", 0.5, 0.5, 0], ["Co", "4i", 0, 0.5, 0.2436], ["Zn", "1d", 0.5, 0.5, 0.5]], "relaxed_in": "r²SCAN", "starting_structure": "a calculated one from the Alexandria database"}, "ground_state": {"method": "r²SCAN", "program": "our DFT code", "energy_above_hull_meV_per_atom": 44, "magnetic_order": "ferromagnetic"}, "notes_on_the_results": {"notes": ["Within 1.5 eV of the Fermi level the density of states, per eV and atom and averaged over about 0.1 eV, is highest (2.08) at +1.40 eV. Within 1.5 eV of the Fermi level it is lowest (0.47) at +0.30 eV."]}, "run_times": {"this_property": ["Our DFT code, r²SCAN single point with density of states (8 atoms, 486 k-points, 3,072-point k-mesh for the density of states, spin-polarised): 24 s on 16 vCPUs (AMD EPYC)."]}}